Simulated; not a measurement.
{"formula": "KNaCdO2", "space_group": "C2/m", "property": "refractive index and optical absorption", "method": {"name": "r²SCAN by independent particles, moved to HSE06's gap, without excitons, local fields, phonons or spin–orbit coupling", "program": "dft", "known_error": "In our tests on 54 crystals with direct gaps over 1.2 eV, it missed the refractive index measured below the gap by 3% on average, while Abbe numbers were about a quarter too high, and absorption near the edge was often only half the measured."}, "notes": ["The onsets share the error of HSE06's gap. In our tests on 31 oxides and halides of Zn, Cd, Ga, In, Ge, Sn or Sb, HSE06's gap was nearly always narrower than the measured one, by 0.55 eV on average.", "The remaining notes are on the crystal's structure and ground state.", "The gap of an oxide of Zn, Cd, In or tetravalent Sn in r²SCAN is often half the real one."], "caution": "The crystal's structure or ground state is in some doubt; see the notes after the results.", "values": {"refractive_index_at_long_wavelengths": 1.84, "electronic_permittivity": 3.4, "refractive_index_at_589_nm": 2.0, "refractive_index_at_589_nm_by_polarisation": {"at 3° from c": 1.83, "nearly perpendicular to the bc plane": 2.04, "along b": 2.12}, "birefringence_at_long_wavelengths": 0.141, "birefringence_at_589_nm": 0.283, "abbe_number": null, "onset_of_direct_absorption_at_1_per_μm_eV": 2.23, "onset_above_band_gap_eV": 0.07, "onset_of_direct_absorption_at_10_per_μm_eV": 3.17, "direct_absorption_at_589_nm_per_μm": 0, "efficiency_of_an_ideal_solar_cell_0.5_μm_thick_by_direct_absorption_percent": 16.7}, "structure": {"cell": {"a": 12.915, "b": 3.586, "c": 8.096, "beta": 107.57}, "sites": [["K", "4i", 0.1932, 0, 0.1454], ["Na", "4i", 0.1695, 0, 0.5354], ["Cd", "4i", 0.4727, 0, 0.2643], ["O", "4i", 0.1269, 0, 0.7953], ["O", "4i", 0.3593, 0, 0.6429]], "relaxed_in": "r²SCAN", "starting_structure": "a calculated one from the Alexandria database"}, "ground_state": {"method": "r²SCAN", "program": "dft", "energy_above_hull_meV_per_atom": 22, "magnetic_order": "none"}, "notes_on_the_results": {"notes": ["Every transition is moved up by 0.96 eV, which makes the least direct gap 2.21 eV, as in HSE06. The band gap in HSE06 is 2.17 eV, and without phonons nothing is absorbed between the two.", "The transition across r²SCAN's least direct gap, at Γ, is weak: its Kane energy 2|p|²/m is 0.78 eV, as a mean over polarisations. No transition at that point up to 3.0 eV higher has a mean Kane energy of 1 eV.", "Some polarisation reaches 1 per μm at 2.21 eV, and at 2.97 eV all of them do, a spread of 0.76 eV. The first polarisation lies along b and the last along c, 90° apart.", "Up to 9 eV, the mean ε₂, smoothed by 0.1 eV, has peaks of 2.3 at 5.7 eV, 2.1 at 6.8 eV and 2.3 at 8.0 eV.", "The mean index rises by 0.1190 from 656 to 486 nm, for an Abbe number of 8.4, which doesn't count, since the crystal absorbs at or near those wavelengths.", "Sunlight (AM1.5G) offers 11.2 mA/cm² above the band gap of 2.17 eV, of which a film 500 nm thick on a mirror, with no reflection at its front, absorbs 9.7. With only the radiative loss of a perfect absorber with that gap, a film's efficiency would be 16.7%.", "The remaining notes are on the crystal's structure and ground state.", "Another structure of this formula, one from our own calculations in space group C2/c, lies 21 meV per atom below the crystal."]}, "run_times": {"this_property": ["HSE06 single point with band energies (10 atoms, 96 k-points, bands at 2 k-points): 25 s on 16 vCPUs (Intel Xeon).", "r²SCAN single point with independent-particle optics (10 atoms, 120 k-points, 60-point k-mesh for the optics, 86 bands, k·p interpolation between the k-points): 40 s on 4 vCPUs (Intel Xeon).", "r²SCAN single point with independent-particle optics (10 atoms, 120 k-points, 1 k-point for the optics, 15 empty bands): 17 s on 4 vCPUs (Intel Xeon).", "Together these used 10 vCPU-minutes."]}}